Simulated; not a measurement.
{"formula": "TlC6OF5", "space_group": "P-1", "property": "Seebeck coefficient against doping and temperature", "of": {"carriers": "electrons"}, "method": {"name": "Boltzmann equation at a constant relaxation time, on r²SCAN's bands with spin–orbit coupling and without rVV10", "program": "The DFT code and BoltzTraP2 26.3.1", "known_error": "In our only tests with gaps over 1 eV in r²SCAN, on three oxides and TiCoSb, whose gaps reach 2.2 eV, it fell short of all 14 measured coefficients, typically by a third. Our checks add no k-points between the lines that a note describes, so a value can occasionally be off by several times what they show, above all where many bands cross near an edge, as in a supercell."}, "notes": ["Each mass is that of one parabolic band with as many electrons and the same conductivity or Seebeck coefficient.", "The values without an axis are for grains of all orientations side by side. In so low a symmetry the axes are the conductivity's principal ones, which are found anew at each doping and temperature.", "While one sign of carrier conducts, the coefficient depends on how the relaxation time changes with energy, and not on its length. The second set of values has scattering in proportion to the density of states, which in doped crystals missed measurements by more, nearly always falling short, and sometimes had the wrong sign.", "The highest power factor is sought among the dopings of 10¹⁷ to 10²¹ per cm³ that give the coefficient the carriers' own sign, and leave the Fermi level within 0.5 eV of the gap.", "Doping only moves the Fermi level in the static crystal's bands, which is crude at 10²¹ per cm³. Phonon drag and polarons are left out, and whether the crystal can be so doped or so heated isn't calculated.", "The remaining notes are on the crystal's structure and ground state.", "The gap in r²SCAN+rVV10 is typically 20 to 30% too narrow, by our tests."], "values": {"net_doping_per_cm3": [1e+18, 1e+19, 1e+20, 1e+21], "seebeck_coefficient_microvolt_per_K": {"300 K": [-453, -259, -96, -20], "600 K": [-544, -347, -164, -45], "900 K": [-598, -400, -210, -69]}, "seebeck_coefficient_with_scattering_by_density_of_states_microvolt_per_K": {"300 K": [-406, -214, -63, -6], "600 K": [-492, -296, -117, -7], "900 K": [-542, -345, -156, -13]}, "seebeck_coefficient_by_axis_microvolt_per_K": {"best conducting": {"300 K": [-453, -259, -97, -22], "600 K": [-546, -349, -166, -52], "900 K": [-601, -404, -214, -82]}, "second": {"300 K": [-454, -260, -98, -21], "600 K": [-548, -351, -169, -42], "900 K": [-604, -407, -217, -61]}, "third": {"300 K": [-450, -256, -92, -11], "600 K": [-535, -338, -151, -30], "900 K": [-581, -384, -191, -51]}}, "conductivity_over_relaxation_time_1e18_per_ohm_m_s": {"300 K": [0.038, 0.38, 3.7, 26], "600 K": [0.036, 0.36, 3.5, 25], "900 K": [0.034, 0.34, 3.3, 24]}, "conductivity_over_relaxation_time_by_axis_1e18_per_ohm_m_s": {"best conducting": {"300 K": [0.044, 0.44, 4.3, 34], "600 K": [0.042, 0.42, 4.1, 33], "900 K": [0.04, 0.4, 3.9, 32]}, "second": {"300 K": [0.04, 0.4, 3.9, 32], "600 K": [0.039, 0.39, 3.8, 31], "900 K": [0.037, 0.37, 3.6, 28]}, "third": {"300 K": [0.03, 0.3, 2.8, 12], "600 K": [0.027, 0.27, 2.5, 12], "900 K": [0.024, 0.24, 2.2, 12]}}, "fermi_level_above_the_conduction_band_bottom_eV": {"300 K": [-0.07, -0.01, 0.1, 0.42], "600 K": [-0.2, -0.08, 0.08, 0.41], "900 K": [-0.35, -0.17, 0.04, 0.39]}, "conductivity_mass_in_electron_masses": {"300 K": [0.74, 0.74, 0.77, 1.1], "600 K": [0.78, 0.78, 0.81, 1.1], "900 K": [0.83, 0.84, 0.87, 1.2]}, "seebeck_mass_in_electron_masses": {"300 K": [0.73, 0.73, 0.74, 0.66], "600 K": [0.74, 0.74, 0.75, 0.75], "900 K": [0.75, 0.75, 0.75, 0.79]}, "highest_power_factor_over_relaxation_time_1e10_W_per_m_K2_s": {"300 K": 3.5, "600 K": 9.5, "900 K": 16}, "doping_at_that_power_factor_per_cm3": {"300 K": 6e+19, "600 K": 1e+20, "900 K": 2e+20}, "seebeck_coefficient_at_that_power_factor_microvolt_per_K": {"300 K": -130, "600 K": -140, "900 K": -148}, "gap_of_these_bands_eV": 2.73}, "structure": {"cell": {"a": 4.161, "b": 8.913, "c": 9.683, "alpha": 109.17, "beta": 102.21, "gamma": 88.6}, "sites": [["Tl", "2i", 0.1975, 0.344, 0.3215], ["C", "2i", 0.0097, 0.8825, 0.3057], ["C", "2i", 0.0241, 0.2258, 0.6232], ["C", "2i", 0.2023, 0.1278, 0.8288], ["C", "2i", 0.2679, 0.3501, 0.6801], ["C", "2i", 0.4462, 0.2485, 0.8895], ["C", "2i", 0.4768, 0.3555, 0.8164], ["O", "2i", 0.2927, 0.454, 0.6127], ["F", "2i", 0.1715, 0.0232, 0.8979], ["F", "2i", 0.1918, 0.7869, 0.5063], ["F", "2i", 0.252, 0.9959, 0.3648], ["F", "2i", 0.2789, 0.5309, 0.1214], ["F", "2i", 0.3446, 0.7394, 0.9811]], "relaxed_in": "r²SCAN+rVV10", "starting_structure": "a measured one from the Crystallography Open Database"}, "ground_state": {"method": "r²SCAN+rVV10", "program": "dft", "energy_above_hull_meV_per_atom": 357, "magnetic_order": "none"}, "notes_on_the_results": {"notes": ["The bands have a gap of 2.73 eV, against a gap of 2.80 eV without spin–orbit coupling.", "Within 0.3 eV of their bottom, the conduction bands have minima at the zone-boundary point k = (0, 0.5, −0.5) (one valley). Here k is in the reciprocal axes of the conventional cell. Valleys with a barrier of under 15 meV between them count as one. Where two bands cross, the interpolation can make the crossing look like a valley.", "The sums count the calculated bands' states within 1.2 eV of the band edges, with BoltzTraP2's limit on the Fermi function's argument (fd._FD_XMAX) set to 60. For the second set, our script finds the mean squared velocity at each energy in bins of 0.005 meV, on up to eight randomly shifted k-meshes.", "BoltzTraP2 interpolated the bands from 948 k-points that symmetry leaves distinct, and misses further points near the edges by about 1 meV. The crystal's lattice planes lie up to 8.9 Å apart, so each k-point near a band edge was put on a line of 16 across the zone, at right angles to those planes. As a check, the sums were repeated with lines of half as many, and with a Fourier series that is smoother from one line to the next, each time with other random shifts. That changes the given tables of Seebeck coefficients and conductivities by 1% or less, with a coefficient's size taken as at least 86 μV/K and at most 500.", "The remaining notes are on the crystal's structure and ground state.", "Its volume ends 5% smaller than in the measured structure from which it began. The calculation leaves out thermal and zero-point expansion."]}, "run_times": {"this_property": ["r²SCAN single point, 2 runs (26 atoms): 7 s (36 k-points) and 14 s (128 k-points) on 16 vCPUs (AMD EPYC).", "r²SCAN single point with band energies, 3 runs (26 atoms, 36 k-points): from 9 s (bands at 30 k-points) to 22 s (bands at 128 k-points) on 16 vCPUs (AMD EPYC), summing to 42 s.", "r²SCAN+SOC single point with band energies, 2 runs (26 atoms, 36 k-points): 24 s (bands at 68 k-points) and 42 s (bands at 116 k-points) on 16 vCPUs (AMD EPYC).", "r²SCAN+SOC single point with band energies, 4 runs (26 atoms, 36 k-points): from 65 s (bands at 202 k-points) to 3.8 min (bands at 203 k-points) on 16 vCPUs (Intel Xeon), summing to 11 min.", "BoltzTraP2, band interpolation and Boltzmann transport, 3 runs (26 atoms, 8 bands): from 11 s (476 irreducible k-points) to 20 s (948 irreducible k-points) on 4 vCPUs (AMD EPYC), summing to 50 s.", "BoltzTraP2, band interpolation and search for valleys (26 atoms, 8 bands, 144 irreducible k-points): 3 s on 4 vCPUs (Intel Xeon).", "Together these used 3.6 vCPU-hours."]}}